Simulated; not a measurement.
{"formula": "Sr6Ni5O15", "space_group": "R32", "property": "piezoelectric response", "method": {"name": "r²SCAN+U (U = 2.4 eV on Ni), from the Berry phases and stresses of strained cells, the Born charges and the vibrations at Γ, at 0 K, with those charges from Berry phases, and with the electronic permittivity in HSE06, in its magnetic order", "program": "dft", "known_error": "In our tests of r²SCAN on three crystals like wurtzite, d₃₃ was 2 to 20% from the measured one, and a soft crystal's coefficients, or those whose electrons' and atoms' parts largely cancel, can be much further off; none of those tests was on a magnet."}, "notes": ["Perturbation theory here doesn't take r²SCAN with spin, so the electronic permittivity, on which k² and g rest in part, is HSE06's. In our tests HSE06's electronic permittivity was 5% below the measured one in MnO, and 7 to 25% below PBEsol+U's in four oxides.", "The coefficients are the independent ones of one domain, in Voigt's notation, with x along a and y in the plane of a and b. e is for a held strain, and d for a free crystal. Both change sign in the inverted crystal.", "The remaining notes are on the crystal's structure and ground state.", "In our tests on oxides of divalent Mn or Ni, the gap in r²SCAN with a U was mostly too narrow, by up to 1.8 eV.", "r²SCAN+U can choose the wrong magnetic order, or give one to a crystal that really has none."], "caution": "The crystal's structure or ground state is in some doubt; see the notes after the results.", "values": {"largest_longitudinal_e_C_per_m2": 0.13, "largest_longitudinal_d_pC_per_N": 1.1, "largest_shear_d_pC_per_N": 3.4, "size_of_hydrostatic_d_pC_per_N": 0.0, "largest_longitudinal_g_mV_m_per_N": 9.3, "largest_thickness_coupling_k2_percent": 0.1, "largest_shear_thickness_coupling_k2_percent": 0.3, "largest_clamped_film_e31f_C_per_m2": 0.24, "largest_harvesting_figure_GPa": 0.46, "e_C_per_m2": {"e11": -0.13, "e14": -0.11}, "d_pC_per_N": {"d11": -1.1, "d14": -3.0}, "elastic_constants_GPa": {"C11": 191, "C12": 69.1, "C13": 64.4, "C33": 291, "C44": 39.7, "C14": -4.1}}, "structure": {"cell": {"a": 9.435, "c": 12.535}, "sites": [["Sr", "9d", 0.3534, 0, 0], ["Sr", "9e", 0.6648, 0, 0.5], ["Ni", "3a", 0, 0, 0], ["Ni", "6c", 0, 0, 0.2091], ["Ni", "6c", 0, 0, 0.4046], ["O", "9e", 0.1507, 0, 0.5], ["O", "18f", 0.0101, 0.8508, 0.6872], ["O", "18f", 0.0193, 0.1643, 0.1232]], "relaxed_in": "r²SCAN+U (U = 2.4 eV on Ni)", "starting_structure": "a guess, made by putting other elements into another crystal's structure, and relaxing or resizing it with learned potentials"}, "ground_state": {"method": "r²SCAN+U", "program": "dft", "energy_above_hull_meV_per_atom": 9, "magnetic_order": "ferromagnetic", "kind_of_order_is_decided_in_this_method": false}, "notes_on_the_results": {"notes": ["The longitudinal e is largest in size along a, at −0.13 C/m². Of that, −0.02 comes from the electrons with the atoms held, and −0.11 from the atoms' shifts, to which the vibration at 181 cm⁻¹ (37% O, 37% Sr and 26% Ni, by kinetic energy) gives −0.10.", "A plate's most nearly longitudinal thickness vibration has a coupling k² of up to 0.1%, with the plate's normal along a. Along it, the static permittivity with the cell held is 13.8, and the stiffness against stretching is 191 GPa. A shear thickness vibration's k² is up to 0.3%, with the normal along (x, y, z) = (0.00, 0.94, 0.35). Its motion is along (x, y, z) = (1.00, 0.00, 0.00), with an e of 0.15 C/m² in size and a stiffness at zero field of 55.4 GPa. The static permittivity along that normal is 14.8.", "In a film that its substrate holds in the plane, the transverse coefficient e₃₁,f, which is the charge on its faces for a stretch in the plane, is up to 0.24 C/m² in size, with the film's normal along a. With that normal, e₃₁,f is +0.24 C/m² for a stretch along (x, y, z) = (0.00, 0.86, −0.50), against −0.02 for one across that. Of the +0.24, +0.03 comes from the electrons with the atoms held, and +0.21 from the atoms' shifts, to which the vibration at 181 cm⁻¹ (37% O, 37% Sr and 26% Ni, by kinetic energy) gives +0.34. The harvesting figure e₃₁,f²/ε is up to 0.46 GPa, with the normal along a, where the film's relative permittivity is 13.8.", "In size, the largest longitudinal d is 1.1 pC/N, along a. The largest voltage coefficient g of a plate with electrodes on its faces, which is d over the free crystal's permittivity, both along its normal, is 9.3 mV m/N, along a. The largest shear coefficient of any cut is 3.4 pC/N in size, with the field along (x, y, z) = (0.00, −0.95, 0.32), and the shear in the plane normal to the field. The crystal isn't polar, so an equal pressure on all sides gives no polarisation.", "For comparison, the crystal was relaxed again and calculated wholly in PBEsol, with a U of 6.2 eV on Ni. Its volume there is 1.6% smaller. Its gap on the k-mesh is then 0.98 eV. That gives a largest longitudinal e of 0.15 C/m² and d of 1.4 pC/N. That relaxation, and any run in PBEsol with phonons or Berry phases, count in this record's times, but not in its values.", "The remaining notes are on the crystal's structure and ground state.", "The magnetic order is undecided, since the lowest states are too close to rank with confidence.", "The gap depends on the order: in r²SCAN+U and on the same k-points, another state, with opposed spins and no net moment, has a gap that is 0.07 eV wider."]}, "run_times": {"this_property": ["r²SCAN+U finite-difference Γ-point phonons with their ground state (26 atoms, 80 k-points, spin-polarised): 13 min on 16 vCPUs (AMD EPYC).", "r²SCAN+U single point with Berry-phase polarisation, 32 runs (26 atoms, spin-polarised): from 30 s to 2.7 min (both of those: 6×6×6 k-mesh) on 16 vCPUs (AMD EPYC), summing to 54 min.", "HSE06 single point (26 atoms, 32 k-points, spin-polarised): 5.0 min on 16 vCPUs (AMD EPYC).", "HSE06 DFPT permittivity and Born charges with their ground state (26 atoms, 32 k-points, further k-points of its own for the field's response, spin-polarised): 9.7 min on 32 vCPUs (AMD EPYC).", "PBEsol+U single point, 5 runs (26 atoms, spin-polarised): from 25 s to 73 s (both of those: 32 k-points) on 4 vCPUs (AMD EPYC), summing to 4.3 min.", "PBEsol+U single point (26 atoms, 128 k-points, spin-polarised): 24 s on 16 vCPUs (AMD EPYC).", "PBEsol+U search for the lowest filling of the orbitals (26 atoms, 3×3×3 k-mesh, spin-polarised, light settings): 2.0 min on 4 vCPUs (AMD EPYC).", "PBEsol+U relaxation, 2 runs (26 atoms, spin-polarised): 18 s (54 k-points, 2 steps) and 19 s (32 k-points, 6 steps) on 16 vCPUs (AMD EPYC).", "PBEsol+U single point with band energies, 3 runs (26 atoms, 112 k-points, spin-polarised): from 31 s (bands at 19 k-points) to 62 s (bands at 80 k-points) on 16 vCPUs (AMD EPYC), summing to 2.3 min.", "PBEsol+U DFPT Γ-point phonons, permittivity and Born charges with their ground state (26 atoms, 80 k-points, further k-points of its own for the field's response, spin-polarised): 7.7 min on 16 vCPUs (AMD EPYC).", "PBEsol+U single point with Berry-phase polarisation (26 atoms, 5×5×5 k-mesh, spin-polarised): 76 s on 4 vCPUs (AMD EPYC).", "PBEsol+U single point with Berry-phase polarisation, 4 runs (26 atoms, 5×5×5 k-mesh, spin-polarised): 34 to 46 s each on 16 vCPUs (AMD EPYC), summing to 2.8 min.", "Together these used 28 vCPU-hours."]}}